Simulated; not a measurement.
{"molecule": "MnBr2", "what": "How manganese dibromide ionises, takes up an electron and breaks into ions, in the gas", "formula": "Br2Mn", "about": "Each species is calculated as one molecule in vacuum, in its lowest form found. Molecules are chosen to fill series, and some have never been made.", "series": ["The ions of MBr2, in the gas", "The ions of MnX2, in the gas", "The ions of MnBrₙ, in the gas", "Ions by the loss of Br from MBr2, in the gas", "Ions by the loss of X from MnX2, in the gas", "Ions by the loss of Br from MnBrₙ, in the gas"], "method": {"program": "PySCF 2.15.1, with density fitting. Our own code converges most of its orbitals, by direct minimisation, moves the atoms, and does some of its sums in a faster order.", "structures": "Relaxed in ωB97X-D3(BJ) and def2-TZVP (def2-SVP on C and H past 12 atoms), with core potentials beyond Kr, and with diffuse s and p functions for an anion. Differences of its forces gave the harmonic vibrations. Hirshfeld's charges and spins rest on spherical, spin-restricted Hartree–Fock atoms in their ground configurations, with fractional fillings.", "search": "A neutral's shapes, conformers and spins were searched with the learned potential OrbMol-v2, and then with DFT. Each ion was relaxed in its likely spins, first in def2-SVP, from the neutral's structure, from forms that the potential proposed and, with up to 8 atoms, from stretched and bent ones. It's the lowest form that any start reached, even if its bonds changed. Other isomers weren't searched for, and may lie lower.", "energies": "Differences of single points on those structures, with all electrons and scalar relativity (X2C), in x2c-TZVPPall with diffuse s, p and d functions (on H, x2c-TZVPall with a diffuse s). Each electronic state is the lowest found in ωB97X-D3(BJ), and the other methods start from it. Open shells are unrestricted, and so is a singlet where that was found to lower it. The main method is ωB97M-V, whose VV10 term is added after convergence, and B2GP-PLYP is a double hybrid. Each species has the spin that is lowest in ωB97M-V, unless all three other functionals put another lower. PBE0, and r²SCAN more so, tend to spread a hole or an extra electron too widely, which makes such ions too stable. An anion counts only if it holds its electron, in ωB97M-V and at its own structure, since the energy of one that doesn't depends on the basis.", "CCSD(T)": "On BHandHLYP's determinant of the same state, in x2c-QZVPPall with diffuse s to f functions (on H, x2c-TZVPPall with diffuse s and p). The empty orbitals are cut to the natural ones with fillings over about 10⁻⁴, and MP2 adds the rest. The valence is correlated, with the outer core of groups 1 to 12 and the filled d shell of groups 13 and 14. It isn't extrapolated to a complete basis.", "shared_terms": "Every method's value includes the same spin–orbit shift, from two-component X2C with Boettger's screening, in a split-valence basis, with 30% exact and 70% non-collinear Slater exchange, whose spin part is scaled where a transition metal's spin would otherwise change. In tests that scaling itself lowered a state by up to 0.14 eV (2% of an ionisation energy), and which states had it isn't recorded. The shift can also miss much of a degenerate level's lowering, which matters most in small radicals of heavy metals. Adiabatic values and thresholds are for 0 K, with the same unscaled zero-point energies. Vertical ones have none. An affinity is positive where the anion lies below the neutral.", "neutrals_whose_search_was_refined_in_PBE0-D3(BJ)_in_dft": ["MnBr2", "MnBr"]}, "checks_against_measurements": ["On 24 measured vertical ionisation energies of transition metals' compounds (d⁰ and d¹⁰ halides and oxides, metallocenes and two carbonyls), ωB97M-V is off by a mean of 0.22 eV (2.3%), which passes the limit of 5% that was set beforehand, as do its trends. It had no case like this one, so this counts as unchecked.", "On 23 measured adiabatic ionisation energies of transition metals' compounds (small oxides, carbonyls, Cp compounds and three monofluorides), ωB97M-V is off by a mean of 0.22 eV (2.9%), which passes the limit of 5% that was set beforehand, as do its trends. It had no case like this one, so this counts as unchecked.", "On 36 measured adiabatic electron affinities of transition metals' compounds (mostly oxides and carbonyls, with only two halides), ωB97M-V is off by a mean of 0.20 eV (9.8%), which passes the limit of 12% that was set beforehand, as do its trends. It had no case like this one, so this counts as unchecked.", "On 14 measured vertical detachment energies (two thirds of them of metal halides' closed-shell anions), ωB97M-V is off by a mean of 0.13 eV (2.7%), but that is too few to judge. It gave no value for 1 more. Its mean signed error is -2.0%, and its largest is 0.22 eV. Its differences between related molecules are 17% off, and 5 of the 5 that are clearly not zero have the right sign. The other methods' mean errors are PBE0-D3(BJ) 11.1% on 14, r²SCAN-D4 15.0% on 14, B2GP-PLYP-D3(BJ) 5.4% on 14, CCSD(T) 1.2% on 14.", "On 16 measured thresholds of dissociative ionisation (of halomethanes, three hydrides and three carbonyls), ωB97M-V is off by a mean of 0.25 eV (2.1%), which passes the limit of 3% that was set beforehand, as do its trends. It had no case like this one, so this counts as unchecked.", "Vertical affinities and the other thresholds have no check of their own."], "check_of_the_search": "120 of these molecules, of up to 25 atoms, were drawn at random and calculated again from other starts, with twice the search. Of 63 main-group ones, 59 kept their ionisation energies and adiabatic affinity within 0.05 eV (about 0.5% of an ionisation energy), and in 1 a value changed by over 0.2 eV or only one search found the ion. Of 57 with a transition metal, 54 kept their ionisation energies and adiabatic affinity within 0.05 eV (about 0.5% of an ionisation energy), and in none a value changed by over 0.2 eV or only one search found the ion.", "check_in_a_second_code": "Psi4 1.11 repeated ωB97M-V's single points for 56 small molecules drawn at random, from its own first guess and with no search for the electronic state. Of 99 adiabatic ionisation energies and affinities, 88 agree within 0.02 eV (about 0.2% of an ionisation energy, or 1% of an affinity), and 9 differ by over 0.1 eV. In 8 of those Psi4's total energies are the higher, as they would be if it stopped in a higher state. The median difference is 0.3 meV. ", "doubts": ["Some of these results are doubtful; see the notes after them."], "ionisation": {"vertical_ionisation_energy": {"eV": {"ωB97M-V": 10.36, "PBE0-D3(BJ)": 9.94, "r²SCAN-D4": 9.71, "B2GP-PLYP-D3(BJ)": 10.24, "CCSD(T)": 10.39}, "agreement": "They agree on its sign, and span 0.68 eV (7% of ωB97M-V's).", "of_which_eV": {"spin–orbit": -0.16}}, "adiabatic_ionisation_energy": {"eV": {"ωB97M-V": 10.28, "PBE0-D3(BJ)": 10.14, "r²SCAN-D4": 10.06, "B2GP-PLYP-D3(BJ)": 10.32, "CCSD(T)": 10.42}, "agreement": "They agree on its sign, and span 0.36 eV (4% of ωB97M-V's).", "of_which_eV": {"zero-point": -0.01, "spin–orbit": -0.02}}, "the_ion's_relaxation_from_the_neutral's_structure_in_ωB97M-V_eV": -0.22, "the_orbital_that_is_emptied_in_ωB97M-V": {"percent_on": {"Br 4p": 91, "Mn 3d": 8}, "rms_radius_Å": 2.5, "without_that_electron_it_is_a": "quintet"}}, "attachment": {"vertical_electron_affinity": {"eV": {"ωB97M-V": 1.68, "PBE0-D3(BJ)": 1.39, "r²SCAN-D4": 1.39, "B2GP-PLYP-D3(BJ)": 1.33, "CCSD(T)": 1.42}, "agreement": "They agree on its sign, and span 0.35 eV (21% of ωB97M-V's).", "of_which_eV": {"spin–orbit": 0.0}}, "adiabatic_electron_affinity": {"eV": {"ωB97M-V": 1.7, "PBE0-D3(BJ)": 1.4, "r²SCAN-D4": 1.4, "B2GP-PLYP-D3(BJ)": 1.36, "CCSD(T)": 1.44}, "agreement": "They agree on its sign, and span 0.34 eV (20% of ωB97M-V's).", "of_which_eV": {"zero-point": 0.01, "spin–orbit": 0.0}}, "anion's_vertical_detachment_energy": {"eV": {"ωB97M-V": 1.73, "PBE0-D3(BJ)": 1.44, "r²SCAN-D4": 1.45, "B2GP-PLYP-D3(BJ)": 1.37, "CCSD(T)": 1.46}, "agreement": "They agree on its sign, and span 0.36 eV (21% of ωB97M-V's).", "of_which_eV": {"spin–orbit": 0.0}}, "the_ion's_relaxation_from_the_neutral's_structure_in_ωB97M-V_eV": -0.02, "the_extra_electron's_orbital_in_the_relaxed_anion_in_ωB97M-V": {"percent_on": {"Mn 4s": 49, "Mn 3d": 47}, "rms_radius_Å": 1.8, "without_that_electron_it_is_a": "sextet"}}, "breaking": {"a_threshold_is": "The least energy that an electron has to bring, for two parts at rest in their lowest forms. An ion can appear later than that, since no barrier or rate of breaking is calculated, and attachment happens only at the molecule's resonances, which aren't calculated either. A negative threshold means that the step gives out energy. To break a bond into neutrals or an ion pair, an electron usually has to excite the molecule first, which can take several eV more than the energy given. Only the breaks that are listed were calculated, and another, such as one within a ligand or the loss of H2 or HX, may need less.", "breaks": [{"parts": [{"species": "MnBr", "name": "manganese monobromide", "spins": {"MnBr": "septet", "MnBr⁺": "sextet", "MnBr⁻": "sextet"}, "in_ωB97M-V_eV": {"adiabatic ionisation energy": 7.66, "adiabatic electron affinity": 1.62}}, {"species": "Br", "name": "bromine atom", "spins": {"Br": "doublet", "Br⁺": "triplet", "Br⁻": "singlet"}, "in_ωB97M-V_eV": {"adiabatic ionisation energy": 11.71, "adiabatic electron affinity": 3.23}}], "thresholds": [{"bond dissociation energy at 0 K": "MnBr2 → MnBr + Br", "eV": {"ωB97M-V": 3.94, "PBE0-D3(BJ)": 3.9, "r²SCAN-D4": 3.94, "B2GP-PLYP-D3(BJ)": 3.9, "CCSD(T)": 3.9}, "agreement": "They agree on its sign, and span 0.04 eV (1% of ωB97M-V's).", "of_which_eV": {"zero-point": -0.03, "spin–orbit": -0.15}}, {"dissociative ionisation": "e⁻ + MnBr2 → MnBr⁺ + Br + 2 e⁻", "eV": {"ωB97M-V": 11.61, "PBE0-D3(BJ)": 11.66, "r²SCAN-D4": 11.75, "B2GP-PLYP-D3(BJ)": 11.64, "CCSD(T)": 11.7}, "agreement": "They agree on its sign, and span 0.14 eV (1% of ωB97M-V's).", "of_which_eV": {"zero-point": -0.02, "spin–orbit": -0.16}, "dissociation_energy_of_MnBr2⁺_into_these_in_ωB97M-V_eV": 1.32}, {"dissociative ionisation": "e⁻ + MnBr2 → MnBr + Br⁺ + 2 e⁻", "eV": {"ωB97M-V": 15.65, "PBE0-D3(BJ)": 15.65, "r²SCAN-D4": 15.75, "B2GP-PLYP-D3(BJ)": 15.57, "CCSD(T)": 15.57}, "agreement": "They agree on its sign, and span 0.18 eV (1% of ωB97M-V's).", "of_which_eV": {"zero-point": -0.03, "spin–orbit": -0.2}, "dissociation_energy_of_MnBr2⁺_into_these_in_ωB97M-V_eV": 5.37}, {"dissociative attachment": "e⁻ + MnBr2 → MnBr⁻ + Br", "eV": {"ωB97M-V": 2.33, "PBE0-D3(BJ)": 2.63, "r²SCAN-D4": 2.77, "B2GP-PLYP-D3(BJ)": 2.46, "CCSD(T)": 2.41}, "agreement": "They agree on its sign, and span 0.44 eV (19% of ωB97M-V's).", "of_which_eV": {"zero-point": -0.04, "spin–orbit": -0.15}, "dissociation_energy_of_MnBr2⁻_into_these_in_ωB97M-V_eV": 4.03}, {"dissociative attachment": "e⁻ + MnBr2 → MnBr + Br⁻", "eV": {"ωB97M-V": 0.71, "PBE0-D3(BJ)": 0.64, "r²SCAN-D4": 0.61, "B2GP-PLYP-D3(BJ)": 0.67, "CCSD(T)": 0.64}, "agreement": "They agree on its sign, and span 0.10 eV (14% of ωB97M-V's).", "of_which_eV": {"zero-point": -0.03, "spin–orbit": 0.0}, "dissociation_energy_of_MnBr2⁻_into_these_in_ωB97M-V_eV": 2.41}, {"ion pair": "e⁻ + MnBr2 → MnBr⁺ + Br⁻ + e⁻", "eV": {"ωB97M-V": 8.38, "PBE0-D3(BJ)": 8.39, "r²SCAN-D4": 8.42, "B2GP-PLYP-D3(BJ)": 8.41, "CCSD(T)": 8.44}, "agreement": "They agree on its sign, and span 0.06 eV (1% of ωB97M-V's).", "of_which_eV": {"zero-point": -0.02, "spin–orbit": 0.0}}]}], "notes": ["In ωB97M-V the lowest dissociative ionisation here is e⁻ + MnBr2 → MnBr⁺ + Br + 2 e⁻, at 11.61 eV. It's the lowest in the other methods too.", "In ωB97M-V the lowest dissociative attachment here is e⁻ + MnBr2 → MnBr + Br⁻, at 0.71 eV. It's the lowest in the other methods too."]}, "structures": [{"species": "MnBr2", "spin": "sextet", "⟨S²⟩_in_ωB97M-V": 8.76, "in_ωB97X-D3(BJ)": {"parts": [{"part": "Mn", "count": 1, "Hirshfeld_charge_e": 0.51, "Hirshfeld_spin": 4.76}, {"part": "Br", "count": 2, "distances_Å": {"Mn–Br": 2.324}, "Hirshfeld_charge_e": -0.26, "Hirshfeld_spin": 0.12}], "angles_degrees": {"Br–Mn–Br": [180]}, "zero_point_energy_eV": 0.046, "harmonic_wavenumbers_cm⁻¹": "61 62 211 400", "atoms_Å": "Mn 0.000 0.000 0.000; Br 2.174 -0.196 0.797; Br -2.174 0.196 -0.797"}}, {"species": "MnBr2⁺", "spin": "quintet", "⟨S²⟩_in_ωB97M-V": 6.8, "spins_relaxed": ["singlet", "triplet", "quintet", "septet"], "electronic_energies_of_other_low_spins_over_this_one_eV": {"septet": {"ωB97M-V": 0.2, "PBE0-D3(BJ)": 0.22, "r²SCAN-D4": 0.33, "B2GP-PLYP-D3(BJ)": 0.15}}, "starts_relaxed": {"by the learned potential": 40, "by DFT": 16}, "in_ωB97X-D3(BJ)": {"parts": [{"part": "Mn", "count": 1, "Hirshfeld_charge_e": 0.79, "Hirshfeld_spin": 4.62}, {"part": "Br", "count": 2, "distances_Å": {"Mn–Br": 2.324}, "Hirshfeld_charge_e": 0.11, "Hirshfeld_spin": -0.31}], "angles_degrees": {"Br–Mn–Br": [82]}, "zero_point_energy_eV": 0.039, "harmonic_wavenumbers_cm⁻¹": "78 260 286", "atoms_Å": "Mn 0.000 0.000 0.000; Br 1.056 1.020 1.802; Br -1.799 1.271 0.736"}}, {"species": "MnBr2⁻", "spin": "quintet", "⟨S²⟩_in_ωB97M-V": 6.2, "spins_relaxed": ["singlet", "triplet", "quintet", "septet"], "starts_relaxed": {"by the learned potential": 40, "by DFT": 14}, "in_ωB97X-D3(BJ)": {"parts": [{"part": "Mn", "count": 1, "Hirshfeld_charge_e": -0.12, "Hirshfeld_spin": 3.91}, {"part": "Br", "count": 2, "distances_Å": {"Mn–Br": 2.374}, "Hirshfeld_charge_e": -0.44, "Hirshfeld_spin": 0.05}], "angles_degrees": {"Br–Mn–Br": [180]}, "zero_point_energy_eV": 0.04, "harmonic_wavenumbers_cm⁻¹": "73 73 174 326", "atoms_Å": "Mn 0.000 0.000 0.000; Br -1.435 -1.288 -1.385; Br 1.436 1.289 1.383"}}], "notes_on_the_results": {"doubts": ["In ωB97M-V, MnBr2⁺ is a mixture of spins (⟨S²⟩ is 6.80, against 6.00 for a pure quintet), and no energy is corrected for that.", "In the reference determinant of B2GP-PLYP-D3(BJ), MnBr2⁻ is a mixture of spins (⟨S²⟩ is 6.62, against 6.00 for a pure quintet), which makes B2GP-PLYP-D3(BJ) less sure.", "In ωB97M-V, MnBr2⁺ at the neutral's structure is a mixture of spins (⟨S²⟩ is 6.74, against 6.00 for a pure quintet), and no energy is corrected for that.", "In the reference determinant of B2GP-PLYP-D3(BJ), MnBr2⁻ at the neutral's structure is a mixture of spins (⟨S²⟩ is 6.59, against 6.00 for a pure quintet), which makes B2GP-PLYP-D3(BJ) less sure.", "In r²SCAN-D4 the adiabatic ionisation energy is above the vertical one, by up to 0.21 eV in electronic energy, which a method's own lowest structures and states couldn't give. These are single points on ωB97X-D3(BJ)'s, so at least one of the two values is poor there."]}, "run_times": ["ωB97X-D3(BJ) relaxations of a neutral species, with its vibrations, and its single points in four functionals and with spin–orbit coupling, and its ions at that structure, its Hartree–Fock orbitals and its dipole in small fields, in PySCF, 3 runs (1 to 3 atoms): 18 to 403 s each on 4 vCPUs (AMD EPYC).", "CCSD(T) in a quadruple-zeta basis, in PySCF, 9 runs (2 to 3 atoms): 55 to 351 s each on 8 vCPUs (AMD EPYC).", "search over the ions' shapes, conformers and spins, with the learned potential OrbMol-v2 (3 atoms): 18 s on 4 vCPUs (AMD EPYC).", "ωB97X-D3(BJ) relaxations of a cation, with its vibrations, and its single points in four functionals and with spin–orbit coupling, in PySCF, 3 runs (1 to 3 atoms): 17 to 1,211 s each on 4 vCPUs (AMD EPYC).", "ωB97X-D3(BJ) relaxations of an anion, with its vibrations, and its single points in four functionals and with spin–orbit coupling, in PySCF, 3 runs (1 to 3 atoms): 22 to 1,094 s each on 4 vCPUs (AMD EPYC).", "CCSD(T) in a quadruple-zeta basis, in PySCF, 3 runs (1 atoms): 13 to 16 s each on 4 vCPUs (AMD EPYC)."]}